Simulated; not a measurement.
{"material": "amorphous Hf₇₂Ti₂₈ oxide", "nominal_atomic_percent": {"Hf": 24.0, "O": 66.67, "Ti": 9.33}, "how_its_cells_were_made": "The learned potential PET-MAD-S 1.6 cooled 6 melts of about 100 atoms (starting temperature 4200 to 4500 K) at 93 to 99 K/ps, with its pressure corrected to DFT's, to 45% of their starting temperature, and then to 300 K in a few ps. VASP, in r²SCAN+rVV10 without spin, then relaxed each glass's atoms and volume at 0 K. Springs kept the hot anions from pairing. So fast a quench leaves more disorder than a real glass has, and the composition may really crystallise or unmix.", "cell": "Number 5 of 6. One cell's values scatter about the glass's.", "atoms_in_the_cell": {"Hf": 24, "O": 68, "Ti": 10}, "structure": {"method": "A learned potential's quench, last relaxed in r²SCAN+rVV10 by our DFT code.", "cubic_cell_side_angstrom": 10.816, "positions_angstrom": {"Hf": [[7.66, 3.46, 7.19], [5.47, 6.84, 6.05], [8.38, 2.54, 3.45], [2.14, 5.94, 8.25], [5.3, 0.56, 8.62], [9.67, 5.82, 8.77], [7.45, 5.76, 3.34], [1.77, 7.99, 5.45], [10.79, 10.41, 3.04], [3.92, 8.5, 8.07], [10.15, 2.44, 9.02], [8.33, 0.6, 5.93], [7.17, 9.51, 3.15], [3.23, 9.12, 2.83], [8.0, 7.4, 0.5], [1.53, 7.95, 0.24], [7.74, 0.78, 0.55], [2.24, 2.96, 9.51], [5.22, 3.71, 4.53], [2.82, 1.03, 4.08], [5.31, 9.37, 0.43], [2.61, 5.57, 2.68], [4.49, 6.0, 10.64], [10.14, 5.5, 5.42]], "O": [[5.91, 4.85, 9.83], [7.84, 7.6, 2.55], [0.03, 7.26, 4.56], [5.55, 0.76, 0.33], [6.23, 8.44, 4.85], [9.2, 9.4, 3.94], [7.15, 5.57, 1.32], [4.26, 2.33, 3.25], [9.01, 1.89, 7.37], [3.31, 4.54, 4.53], [4.21, 10.37, 7.2], [1.0, 9.6, 9.73], [1.52, 5.94, 6.19], [5.93, 4.62, 6.59], [6.24, 2.52, 8.29], [3.91, 2.05, 8.8], [4.22, 5.32, 1.62], [6.59, 0.16, 7.1], [2.16, 2.05, 5.55], [0.44, 4.52, 8.64], [3.03, 4.83, 9.79], [6.88, 10.21, 9.53], [3.49, 8.33, 0.99], [1.22, 9.23, 1.85], [2.0, 8.13, 7.52], [6.8, 0.01, 4.69], [9.88, 8.35, 0.33], [2.71, 7.34, 3.68], [3.91, 8.15, 5.85], [4.67, 2.47, 6.07], [8.93, 5.0, 6.95], [8.57, 3.91, 9.11], [9.54, 1.09, 4.37], [3.08, 7.32, 9.66], [8.08, 7.5, 9.1], [1.5, 6.3, 1.23], [5.68, 5.79, 4.31], [5.93, 7.55, 10.72], [3.05, 2.5, 0.57], [9.52, 9.59, 8.75], [7.47, 2.52, 5.41], [4.18, 10.45, 4.48], [7.34, 2.75, 0.51], [9.69, 2.83, 2.01], [7.37, 9.54, 1.02], [8.3, 6.8, 5.11], [7.5, 0.89, 2.52], [3.38, 0.23, 1.99], [9.02, 5.73, 10.68], [0.54, 2.85, 10.74], [0.22, 9.27, 6.24], [9.03, 4.63, 3.93], [6.7, 3.72, 3.2], [6.0, 8.31, 7.48], [1.35, 4.04, 2.74], [0.53, 7.03, 9.26], [9.79, 10.81, 1.39], [2.8, 3.98, 7.48], [4.25, 9.82, 9.59], [9.29, 0.95, 10.03], [10.02, 7.22, 7.16], [1.76, 9.89, 4.23], [1.04, 1.81, 8.41], [8.42, 9.4, 6.53], [4.16, 6.39, 7.61], [5.28, 9.24, 2.47], [1.12, 1.28, 2.86], [0.24, 3.77, 5.46]], "Ti": [[2.0, 3.83, 5.74], [7.46, 4.39, 10.69], [4.3, 1.65, 1.46], [4.69, 3.38, 7.57], [0.61, 2.75, 1.77], [9.39, 8.26, 5.4], [10.22, 10.01, 10.49], [5.46, 9.94, 5.73], [0.17, 8.66, 8.01], [7.63, 9.06, 8.27]]}}, "density": {"method": "The volume that VASP's r²SCAN+rVV10 gave after the learned potential's quench.", "known_error": "It was 4% from the measured density (root mean square) in 45 oxide glasses and dense films.", "g_per_cm3": 7.68}, "thermal_conductivity": {"method": "Calculated by the harmonic theory of Allen and Feldman, in r²SCAN+rVV10 without spin, by our plane-wave PAW DFT code. That relaxed the cell's atoms again at its volume, to 0.003 eV/Å, and found its force constants by perturbation theory, at 500 eV and Γ. They were interpolated to 4×4×4 wavevectors, with the long-ranged forces of the Born charges. A mode's diffusivity sums its couplings to the others by the heat flux, and we gave that sum's delta function a Gaussian's standard deviation of 1.2 meV, which is four spacings of the lower half of the modes. The modes have Bose–Einstein statistics, and the structure is frozen at every temperature. Anharmonicity, the long free paths of sound waves, any electrons' heat and a film's interfaces are left out.", "known_error": "It usually reads low, and it failed its check on films. For about 55 bulk oxide glasses at room temperature, it gave a median 0.8 of the measured value, and 0.65 to 1.1 for eight in ten. About a quarter of those were measured as diffusivities, which we multiplied by our own heat capacities. For 19 oxide and nitride films the median was 0.8 too, but that range was 0.5 to 1.6, and it predicted the changes between one laboratory's films no better than assuming none. In–Zn and In–Ga–Zn oxides read 0.45 to 0.75, and no oxide of Hf or Zr could be checked. Other temperatures are nearly unchecked, and the cold values can be much lower still, as Si₃N₄'s was at 100 K.", "at_300_k_w_per_m_k": 0.796, "along_x_y_and_z_at_300_k_w_per_m_k": [0.798, 0.765, 0.824], "by_temperature_w_per_m_k": {"100 K": 0.376, "150 K": 0.525, "200 K": 0.642, "250 K": 0.731, "300 K": 0.796, "400 K": 0.879, "500 K": 0.926, "600 K": 0.955}}, "dielectric_response": {"method": "Perturbation theory in r²SCAN+rVV10 by our DFT code, on a shifted 2×2×2 mesh, with the ions' part from the harmonic modes at Γ. One soft mode can dominate that part in a cell.", "known_error": "These weren't themselves checked against measurements. In 356 oxide cells both constants were a median 2% above those of a method in VASP, whose static constant erred by about 25% against measured oxides. That one was 1.6 to 1.8 times too high for five of nine films with much La or Zr, and only 0.4 to 0.6 of the four highest measured constants, those of Nb₂O₅, SrTa₂O₆, LaLuO₃ and a bismuth borate.", "electronic_dielectric_constant": 4.48, "static_dielectric_constant": 18.8, "mean_born_charges_e": {"Hf": 5.08, "O": -2.46, "Ti": 4.56}}, "run_times": ["r²SCAN+rVV10 relaxation, perturbation theory with a field and Allen–Feldman sums in our DFT code (102 atoms): 804 s on 16 vCPUs (AMD EPYC)."]}